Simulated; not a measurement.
{"formula": "La5V2O12", "space_group": "C2", "property": "electronic permittivity and Born charges", "method": {"name": "HSE06 perturbation theory, with the ions held, on the structure from r²SCAN+U (U = 1 eV on V), in its magnetic order", "program": "dft", "known_error": "In our tests of HSE06 on 15 magnetic insulators, beside four in which it gave no value or didn't finish, the electronic permittivity was typically 6% from the measured one, and no crystal's mean error was much over 10%, except in two compounds of Eu, whose values were 20 and 51% too high."}, "notes": ["The indices and the reflectance, at normal incidence, hold well below the gap and above the vibrations, and the polarisability is by Clausius and Mossotti's relation. A single permittivity is a mean over directions, and the single index and the reflectance follow from the mean electronic permittivity. The principal indices are listed lowest first, and the birefringence is their spread.", "Tensors have x along a and y in the plane of a and b, and a Born tensor is that of the atom at its site's listed position, with a row for each direction of the field. An element's sites are numbered in the structure's order.", "The structure's stability wasn't tested in HSE06.", "The remaining notes are on the crystal's structure and ground state.", "r²SCAN+U can choose the wrong magnetic order, or give one to a crystal that really has none.", "A U can give moments to a compound with one d electron that really has none, as it does the metal SrVO₃, and VO₂, whose ions really pair.", "With a U, an order of the d orbitals can distort a crystal far more than it really does."], "caution": "Some of these results are doubtful; see the notes after them.", "values": {"electronic_permittivity": 4.17, "refractive_index": 2.04, "principal_refractive_indices": [1.958, 2.043, 2.122], "birefringence": 0.164, "reflectance_below_the_gap": 0.117, "electronic_polarisability_Å3_per_formula_unit": 35.1, "electronic_permittivity_tensor": [[4.44, 0, 0.2], [0, 4.17, 0], [0.2, 0, 3.9]], "born_charges_e": [{"site": "La1", "mean": 4.46, "tensor": [[5.08, 0, 0.33], [0, 3.91, 0], [0.31, 0, 4.38]]}, {"site": "La2", "mean": 3.92, "tensor": [[3.54, 0.01, 0.68], [-0.09, 3.8, 0.12], [0.39, 0.02, 4.42]]}, {"site": "La3", "mean": 4.25, "tensor": [[4.96, 0.02, -0.58], [-0.18, 3.92, -0.24], [-0.3, 0, 3.87]]}, {"site": "V1", "mean": 5.07, "tensor": [[5.73, 0, 0.57], [0, 5.33, 0], [0.57, 0, 4.13]]}, {"site": "V2", "mean": 4.28, "tensor": [[5.59, 0, 1.03], [0, 4.88, 0], [1.08, 0, 2.37]]}, {"site": "O1", "mean": -2.34, "tensor": [[-2.52, 0.08, -0.1], [0.13, -2.47, -0.31], [-0.14, -0.2, -2.05]]}, {"site": "O2", "mean": -2.2, "tensor": [[-1.09, -0.25, 0.6], [-0.25, -2.67, 0.84], [0.59, 0.84, -2.86]]}, {"site": "O3", "mean": -2.56, "tensor": [[-3.89, -0.15, -0.63], [-0.27, -1.91, -0.07], [-0.7, -0.01, -1.87]]}, {"site": "O4", "mean": -2.6, "tensor": [[-4.01, -0.43, -0.68], [-0.39, -1.96, -0.19], [-0.76, -0.16, -1.83]]}, {"site": "O5", "mean": -2.71, "tensor": [[-2.6, 0.15, -0.13], [0.33, -2.97, 0.22], [-0.03, 0.11, -2.56]]}, {"site": "O6", "mean": -2.65, "tensor": [[-2.58, -0.17, -0.12], [-0.18, -2.8, -0.07], [-0.02, -0.11, -2.57]]}]}, "structure": {"cell": {"a": 12.693, "b": 6.089, "c": 7.764, "beta": 107.44}, "sites": [["La", "2a", 0, 0, 0], ["La", "4c", 0.1879, 0.4974, 0.8554], ["La", "4c", 0.1917, 0.4995, 0.3353], ["V", "2b", 0, 0.2006, 0.5], ["V", "2b", 0, 0.7274, 0.5], ["O", "4c", 0.0013, 0.5022, 0.3333], ["O", "4c", 0.0015, 0.0182, 0.672], ["O", "4c", 0.1501, 0.2599, 0.5726], ["O", "4c", 0.1507, 0.7478, 0.573], ["O", "4c", 0.1552, 0.7502, 0.0808], ["O", "4c", 0.1557, 0.2483, 0.0816]], "relaxed_in": "r²SCAN+U (U = 1 eV on V)", "starting_structure": "a calculated one from the Alexandria database"}, "ground_state": {"method": "r²SCAN+U", "program": "dft", "energy_above_hull_meV_per_atom": 26, "magnetic_order": "ferromagnetic", "kind_of_order_is_decided_in_this_method": false}, "notes_on_the_results": {"notes": ["Where the gap without exact exchange is narrow or closed, as it is here, HSE06's electronic permittivity can be far off.", "The remaining notes are on the crystal's structure and ground state.", "The crystal's relaxation began in space group C2/m with 19 atoms in the primitive cell, and didn't keep that symmetry.", "The magnetic order is undecided, since the lowest states are too close to rank with confidence.", "The gap depends on the order: in r²SCAN+U and on the same k-points, another state, with opposed spins and no net moment, has a gap that is 0.06 eV wider."]}, "run_times": {"this_property": ["HSE06 single point (19 atoms, 18 k-points, spin-polarised): 1.9 min on 16 vCPUs (AMD EPYC).", "HSE06 DFPT permittivity and Born charges with their ground state (19 atoms, 18 k-points, spin-polarised): 12 min on 16 vCPUs (AMD EPYC).", "Together these used 3.7 vCPU-hours."]}}